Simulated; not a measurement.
{"formula": "Ba7Ir(BO3)6", "space_group": "R-3", "property": "lattice thermal conductivity", "of": {"temperature_K": 300}, "method": {"name": "the phonons' Boltzmann equation by relaxation times, with three-phonon and isotope scattering but none by spins, and wave-like tunnelling between branches, on forces from r²SCAN", "program": "The DFT code and phono3py 4.13, with our own scripts for the force constants", "known_error": "In our tests near 300 K, some in PBEsol, crystals that were too anharmonic for this method or had imaginary modes came out at 0.3 to 4 times the measured value."}, "notes": ["The crystal is taken as perfectly ordered, and any mixing of its elements on one kind of site, as in a solid solution, would usually lower the conductivity, and greatly if their masses differ widely.", "The forces are those of the ferromagnetic state that was calculated, at 0 K. Heat that the spins carry is left out, and so is their scattering of phonons. That scattering would lower the lattice's part, above all where the spins are disordered. In our test at 300 K, MnF₂, MnO and MnTe, and NiO and Fe₂O₃ with a U, came out at 0.7 to 1.4 times their measured conductivities, but Cr₂O₃ at 3.4 times.", "An element's sites are numbered in the order in which the structure lists them.", "Wavevectors q are in the reciprocal axes of the conventional cell.", "The values leave out spin–orbit coupling.", "The remaining notes are on the crystal's structure and ground state.", "The magnetic orders were compared without spin–orbit coupling, which is strong on Ir, and can change which is lowest.", "r²SCAN can choose the wrong magnetic order, or give one to a crystal that really has none."], "caution": "Some of these results are doubtful; see the notes after them.", "values": {"conductivity_W_per_m_K": null}, "structure": {"cell": {"a": 13.067, "c": 9.532}, "sites": [["Ba", "3a", 0, 0, 0], ["Ba", "18f", 0.0361, 0.4679, 0.3002], ["Ir", "3b", 0, 0, 0.5], ["B", "18f", 0.0569, 0.1887, 0.2544], ["O", "18f", 0.0084, 0.2534, 0.2052], ["O", "18f", 0.03, 0.1478, 0.3949], ["O", "18f", 0.0354, 0.8659, 0.1785]], "relaxed_in": "r²SCAN", "starting_structure": "a guess, made by putting other elements into another crystal's structure, and relaxing or resizing it with learned potentials"}, "ground_state": {"method": "r²SCAN", "program": "dft", "energy_above_hull_meV_per_atom": 2, "magnetic_order": "ferromagnetic", "kind_of_order_is_decided_in_this_method": false}, "notes_on_the_results": {"notes": ["The conductivity isn't settled, since the fitted force constants give imaginary phonons, among them one of 25i cm⁻¹ at q = (1, 0, 0), a wave that triples the cell (in the Brillouin zone of R-3), moving the atoms mostly perpendicular to c, with 66% of its kinetic energy on Ba (56% on Ba2 and 10% on Ba1) and 30% on O (17% on O2), so the crystal may be unstable at 0 K in this method, though the error from the fit or the k-points can be as large in a soft mode.", "With the imaginary modes simply left out, phono3py gives 0.88 W/(m K) at 300 K, as a mean over directions, with principal values from 0.87 to 0.91. That is by relaxation times and tunnelling, and without four-phonon scattering. It may be far off, and counts as no value. In our test in DFT, five real crystals with modes of up to 110i cm⁻¹ came out at 0.3 to 1.9 times their measured conductivities.", "A separate calculation of its harmonic spectrum, by frozen waves, found no imaginary mode at its own wavevectors.", "The remaining notes are on the crystal's structure and ground state.", "The magnetic order is undecided, since the lowest states are too close to rank with confidence. The spins lie 8.1 Å or more apart and hardly couple, so they would be paramagnetic at all but the lowest temperatures.", "A distortion to a lower symmetry strains the crystal by up to 0.7% and shifts atoms by up to 0.06 Å, which is averaged out in the structure that is given.", "Without a U, the gap in r²SCAN of a compound with moments on an open d shell can be several times too narrow."]}, "run_times": {"this_property": ["Drawing of randomly displaced supercells: 3 s on 4 vCPUs (AMD EPYC).", "r²SCAN single point, 52 runs (spin-polarised): from 24 s (96 atoms, 4 k-points) to 6.3 min (160 atoms, 12 k-points) on 16 vCPUs, summing to 79 min.", "PBEsol+U single point, 3 runs (32 atoms, spin-polarised): from 10 s (3×3×3 k-mesh) to 45 s (128 k-points) on 16 vCPUs (AMD EPYC), summing to 66 s.", "PBEsol+U search for the lowest filling of the orbitals (32 atoms, 8 k-points, spin-polarised, light settings): 1.7 min on 4 vCPUs (AMD EPYC).", "PBEsol+U relaxation, 2 runs (32 atoms, spin-polarised): 42 s (96 k-points, 2 steps) and 68 s (48 k-points, 9 steps) on 16 vCPUs (AMD EPYC).", "PBEsol+U single point with band energies, 2 runs (32 atoms, 96 k-points, spin-polarised): 39 s (bands at 38 k-points) and 1.9 min (bands at 179 k-points) on 16 vCPUs (AMD EPYC).", "PBEsol+U DFPT permittivity and Born charges with their ground state (32 atoms, 4×4×4 k-mesh, further k-points of its own for the field's response, spin-polarised): 3.4 min on 16 vCPUs (AMD EPYC).", "phono3py, harmonic phonons, after a fit of force constants to given forces (32 atoms, 135 q-points): 2.9 min on 16 vCPUs (Intel Xeon).", "phono3py, phonon Boltzmann transport by relaxation times with three-phonon scattering, after a fit of force constants to given forces (32 atoms, 135 q-points): 4.3 min on 16 vCPUs (Intel Xeon).", "Together these used 26 vCPU-hours."]}}